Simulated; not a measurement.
{"material": "amorphous Sc₀.₇Al₀.₃O₁.₅ on Si", "family": "amorphous insulators on silicon, germanium and other cubic channels", "design": {"channel": "Si", "host": "Sc", "guest": "Al", "share": 0.3, "nitrogen": 0}, "what": "band alignment of amorphous Sc₀.₇Al₀.₃O₁.₅ and Si(001), as the mean of 10 stacks", "method": "A stack is periodic, with two abrupt interfaces on Si(001), and has no native oxide, interlayer or hydrogen. No fixed charge is added. The insulator has just enough extra anions to take the electrons of the faces' cut bonds. The insulator was melted and quenched between the faces by the learned potential PET-MAD, with every mass set to 25 u, under restraints that keep the channel whole, its back bonds free of anions, the anions apart and the film unpolarised. Then r²SCAN relaxed it for up to about eight steps at one k-point, with the channel's inner planes held, and lined up the two sides by the potentials at their atoms. The insulator's edges are medians over 6 cells of the glass alone, which PET-MAD quenched and r²SCAN relaxed. They are from PBE0 with 1/ε∞ of exact exchange, in one snapshot of PET-MAD's zero-point and 300 K vibrations. The channel's edges are HSE06's at r²SCAN's lattice, with the valence edge raised as spin–orbit coupling raises r²SCAN's. The code is our DFT code, but for the channel's lattice and spin–orbit shift and the glass's ε∞, which are VASP's. VASP is version 6.6.1, in our patched build r9 for the channel, and our patched build r10 for the permittivity. Stacks and cells of the glass are tested by their structures, with limits of our own, and those that fail are left out of the means. A stack fails if no chain of bonds leads through its insulator, if it holds a molecule of N₂, or if it partly crystallised. A cell of the glass fails for either of the last two reasons, and also counts as partly crystallised if neighbouring cations' bond-order vectors q₆ overlap by over 0.5 on average. One with a bond between two anions is also run in r²SCAN on 2×2×2 k-points, and fails unless it has a gap of at least 0.5 eV there. Any that fail several tests are counted under only one. The method's own check against measurements was made without these tests. PET-MAD gives forces in two ways, as the gradient of its energy and by a quicker direct prediction, which needn't agree with it. The glass alone was quenched with the gradient. The stacks, and the glasses in the method's own check against measurements, were quenched with the direct forces. On average, the middles of the stacks' films are 93% as dense as the glass. The optical permittivity is from r²SCAN in VASP.", "check_against_measurements": {"summary": "This method failed its check, against internal photoemission from one group on 12 channels and photoemission from seven groups on silicon. Between channels, a change in the insulator's conduction edge over the channel's valence edge was 0.68 eV off (root mean square), where 0.5 was allowed and predicting no change gives 0.70. A change of insulator was 0.69 eV off for electrons, against 0.64, and 0.87 for holes, against 0.92. Without silica, both were about twice as far off as predicting no change. Against internal photoemission, the conduction edges of insulators other than silica lay 0.5 eV too low on silicon, on average, and 0.5 eV too high on germanium. Barriers for holes were 0.7 eV too high on average, and Al₂O₃'s and HfO₂'s on silicon 0.9 to 2.3 eV too high. Nine of the alloy channels weren't compared, SiGe among them. The channel's gap, which the barrier for electrons subtracts, is unchecked, as are the density, the permittivity and the bonds.", "properties": {}}, "caveats": ["The potential feels no long-range field, and it sets where the ions near the interface end up, and so the interface's dipole. Melting eight pairs again in r²SCAN moved their mean barriers by up to 0.7 eV, and the standard errors leave that out.", "A stack has a gap if r²SCAN gives it over 0.3 eV at its one k-point. The others are averaged in, and the mean is unsound if they are the majority.", "By our own rule, a cell is partly crystallised if its cations' strongest Bragg peak is over half a perfect crystal's. Glassy ones have 0.15 to 0.4 of it, and some lie between.", "The hybrid's gaps of these glasses can miss those of real films by about 2 eV either way. Silica's is 9.9 eV against a measured 8.9 (Afanas'ev and Stesmans, 2000)."], "against_photoemission": "This very pair wasn't compared. In the check's Sc₂O₃ on Si, the insulator's conduction edge over the channel's valence edge is 0.33 eV below one group's measured value, and the barrier for holes is 0.51 eV above what follows from that group's gap of the insulator. This design may miss by another amount.", "percent_of_stacks_with_a_gap": 90.0, "channel_gap_ev": 1.117, "values": {"electron_barrier_ev": 1.66, "hole_barrier_ev": 3.476, "insulator_gap_ev": 6.253, "density_g_cm3": 3.483, "optical_permittivity": 3.746}, "standard_errors_of_sampling": {"electron_barrier_ev": 0.155, "hole_barrier_ev": 0.104, "insulator_gap_ev": 0.133, "density_g_cm3": 0.03, "optical_permittivity": 0.035}, "standard_deviation_between_stacks_ev": 0.322, "with_the_glass_edges_from": {"r2scan": {"electron_barrier_ev": 0.843, "hole_barrier_ev": 2.454}, "hse06": {"electron_barrier_ev": 1.321, "hole_barrier_ev": 3.171}, "dielectric_dependent_pbe0_at_rest": {"electron_barrier_ev": 1.745, "hole_barrier_ev": 3.668}}, "tests_of_the_structures": {"stacks": {"calculated": 10, "passed": 10}, "cells_of_the_glass": {"calculated": 6, "passed": 6}}, "definitions": "The barrier for holes is the channel's valence edge less the insulator's, and that for electrons is the insulator's conduction edge less the channel's. By our own rule, the glass's valence edge passes over one filled level for every 20 anions, which in oxides usually puts it 0.2 to 0.7 eV under the highest, and with nitrogen can put it further. Its conduction edge passes over up to as many empty levels that are spread over fewer than ten atoms.", "run_times": ["r²SCAN and HSE06 on the channel's crystal in our DFT code (8 atoms): 26 s on 16 vCPUs (Intel Xeon).", "melt and quench of the insulator on the channel with PET-MAD, 10 runs (229 atoms): 664 to 1,598 s each on 16 vCPUs (AMD EPYC, Intel Xeon).", "r²SCAN relaxation of the stack in our DFT code, 10 runs (229 atoms): 107 to 351 s each on 16 vCPUs (AMD EPYC, Intel Xeon).", "melt, quench and vibrations of the glass with PET-MAD, on its energy's gradient, 6 runs (110 atoms): 1,768 to 1,846 s each on 4 vCPUs (Intel Xeon).", "r²SCAN relaxation of the glass in our DFT code, 6 runs (110 atoms): 106 to 324 s each on 16 vCPUs (AMD EPYC, Intel Xeon).", "levels of the glass in our DFT code, once with HSE06 and twice with dielectric-dependent PBE0, 6 runs (110 atoms): 231 to 377 s each on 16 vCPUs (AMD EPYC, Intel Xeon)."]}